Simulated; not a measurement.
{"material": "amorphous As₄₀Ge₃₀Se₃₀", "nominal_atomic_percent": {"As": 40.0, "Ge": 30.0, "Se": 30.0}, "how_its_cells_were_made": "A learned potential (a NEP) cooled 6 melts of about 100 atoms (starting temperature 1200 K) at 0.7 K/ps, under 0.3 GPa, and another, PET-MAD, annealed them. VASP, in r²SCAN+rVV10 without spin, then relaxed each glass's atoms and volume at 0 K. The melts were cooled under a load, which was chosen to bring six trial glasses near their measured densities. So fast a quench leaves more disorder than a real glass has, and the composition may really crystallise or unmix.", "cell": "Number 2 of 6. One cell's values scatter about the glass's.", "atoms_in_the_cell": {"As": 40, "Ge": 30, "Se": 30}, "structure": {"method": "A learned potential's quench, last relaxed in r²SCAN+rVV10 by our DFT code.", "cubic_cell_side_angstrom": 13.881, "positions_angstrom": {"As": [[12.01, 8.08, 9.04], [10.44, 1.2, 11.11], [5.15, 3.75, 5.56], [4.04, 13.66, 11.33], [11.07, 10.66, 5.5], [5.17, 7.54, 5.68], [2.68, 5.66, 3.57], [7.28, 6.64, 6.53], [10.82, 13.26, 9.47], [10.6, 6.42, 7.82], [1.1, 5.12, 9.43], [7.17, 13.85, 9.58], [9.24, 13.54, 3.02], [6.9, 1.01, 13.11], [12.04, 7.33, 11.38], [3.35, 6.13, 9.68], [4.17, 0.24, 3.64], [7.99, 1.85, 10.97], [7.82, 3.28, 2.9], [8.55, 11.69, 6.87], [12.77, 12.77, 13.4], [9.1, 5.61, 9.6], [5.35, 4.51, 9.45], [8.61, 12.03, 12.53], [5.97, 4.98, 11.84], [3.3, 2.14, 11.42], [12.98, 10.76, 10.16], [13.51, 9.23, 12.01], [9.03, 13.85, 7.94], [4.12, 13.63, 1.12], [5.08, 5.67, 4.04], [7.56, 4.31, 5.94], [6.28, 1.18, 7.57], [13.74, 12.92, 11.17], [3.72, 5.92, 12.12], [8.57, 10.16, 8.79], [8.45, 1.44, 4.49], [0.1, 5.73, 11.62], [9.97, 11.2, 10.58], [10.46, 13.54, 13.02]], "Ge": [[1.32, 10.59, 9.2], [2.11, 12.41, 12.17], [4.61, 8.28, 11.99], [8.34, 2.45, 0.67], [10.57, 2.21, 5.57], [6.89, 6.44, 8.94], [0.97, 5.65, 0.38], [6.73, 8.09, 13.24], [10.82, 9.47, 3.32], [6.46, 10.76, 10.02], [6.32, 12.76, 6.55], [9.71, 10.19, 13.76], [12.45, 4.56, 7.01], [5.48, 8.33, 2.17], [0.5, 3.88, 3.74], [3.51, 13.24, 8.93], [11.27, 12.77, 4.25], [10.2, 1.0, 1.21], [5.5, 2.47, 3.32], [5.25, 2.83, 12.86], [0.29, 8.77, 3.99], [2.15, 5.65, 6.1], [9.41, 8.13, 6.2], [2.63, 1.71, 1.12], [11.56, 4.16, 13.77], [12.97, 10.12, 2.19], [3.05, 7.87, 2.54], [8.12, 3.58, 8.38], [0.29, 7.21, 8.29], [12.2, 10.37, 13.73]], "Se": [[5.86, 10.06, 0.61], [8.95, 8.38, 12.38], [1.45, 12.64, 7.97], [12.52, 3.84, 11.56], [1.27, 3.35, 6.0], [12.4, 6.15, 0.84], [12.95, 12.53, 2.64], [8.9, 10.26, 2.11], [6.78, 6.58, 1.21], [10.36, 7.28, 4.09], [12.14, 0.46, 5.81], [1.74, 8.01, 0.55], [13.44, 10.38, 5.75], [5.58, 8.36, 9.63], [2.57, 9.68, 3.97], [2.27, 12.09, 0.69], [12.2, 2.29, 1.26], [1.47, 2.03, 12.97], [3.88, 1.33, 7.7], [13.69, 6.68, 6.01], [11.56, 4.15, 4.68], [10.46, 2.79, 7.91], [2.87, 10.43, 11.02], [5.87, 12.48, 4.21], [4.89, 11.41, 8.01], [6.44, 9.01, 4.25], [2.09, 8.76, 7.94], [9.21, 4.33, 13.36], [4.3, 3.54, 1.22], [1.36, 1.57, 3.05]]}}, "density": {"method": "The volume that VASP's r²SCAN+rVV10 gave after the learned potential's quench.", "known_error": "It was about 4% under the measured density in 32 chalcogenide glasses and films.", "g_per_cm3": 4.68}, "thermal_conductivity": {"method": "Calculated by the harmonic theory of Allen and Feldman, in r²SCAN+rVV10 without spin, by our plane-wave PAW DFT code. That relaxed the cell's atoms again at its volume, to 0.003 eV/Å, and found its force constants by perturbation theory, at 300 eV and Γ. They were interpolated to 4×4×4 wavevectors. The long-ranged forces of the Born charges are left out in this cell, where the filled and empty levels at that k-point, which may be a defect's, lie within 0.5 eV, and the levels there are smeared by 0.05 eV. A mode's diffusivity sums its couplings to the others by the heat flux, and we gave that sum's delta function a Gaussian's standard deviation of 0.46 meV, which is four spacings of the lower half of the modes. The modes have Bose–Einstein statistics, and the structure is frozen at every temperature. Anharmonicity, the long free paths of sound waves, any electrons' heat and a film's interfaces are left out.", "known_error": "It usually reads low, and it failed its check on changes. For about 35 chalcogenide glasses and films at room temperature, it gave a median of about 0.75 of the measured value, and 0.6 to 1.15 for eight in ten. Most bulk selenides read about 0.7, as did Ge₂Sb₂Te₅, the best-measured film, while one laboratory's films and two Te-rich glasses mostly read high. It followed the changes among bulk Ge–Ga–Se glasses, but among like tellurides it did worse than assuming none. Other temperatures are unchecked, and many such glasses soften or crystallise below 600 K.", "at_300_k_w_per_m_k": 0.175, "along_x_y_and_z_at_300_k_w_per_m_k": [0.195, 0.155, 0.174], "by_temperature_w_per_m_k": {"100 K": 0.155, "150 K": 0.166, "200 K": 0.171, "250 K": 0.173, "300 K": 0.175, "400 K": 0.176, "500 K": 0.177, "600 K": 0.177}}, "run_times": ["r²SCAN+rVV10 relaxation, perturbation theory and Allen–Feldman sums in our DFT code (100 atoms): 908 s on 16 vCPUs (AMD EPYC)."]}